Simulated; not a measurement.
{"formula": "TlBiP2Se6", "space_group": "P2_1/c", "property": "refractive index and optical absorption", "method": {"name": "r²SCAN+rVV10 by independent particles, moved to HSE06's gap, without excitons, local fields, phonons or spin–orbit coupling", "program": "dft", "known_error": "In our tests on 54 crystals with direct gaps over 1.2 eV, it missed the refractive index measured below the gap by 3% on average, while Abbe numbers were about a quarter too high, and absorption near the edge was often only half the measured."}, "notes": ["If p, d or f levels of Tl and Bi form a band edge, spin–orbit coupling mixes them, which can brighten a weak or forbidden transition, though not one that parity forbids, and can shrink the spread between polarisations.", "The onsets share the error of HSE06's gap. In our tests on 56 compounds of Tl, Pb or Bi, HSE06 without spin–orbit coupling missed the measured gap by 0.5 eV on average, and was usually too wide.", "Coordinates of k are in the reciprocal axes of the conventional cell.", "The remaining notes are on the crystal's structure and ground state.", "Without spin–orbit coupling, the gap in r²SCAN+rVV10 of a compound of Pb, Bi or Po can be far wider than the real one, as it is in PbTe and Bi₂Te₃.", "With spin–orbit coupling a gap in r²SCAN+rVV10 is usually too narrow, so it needn't be nearer the real one than the gap without."], "caution": "Some of these results are doubtful; see the notes after them.", "structure": {"cell": {"a": 12.585, "b": 7.513, "c": 12.343, "beta": 113.65}, "sites": [["Tl", "4e", 0.0768, 0.0766, 0.3466], ["Bi", "4e", 0.3793, 0.6443, 0.6582], ["P", "4e", 0.2624, 0.5932, 0.306], ["P", "4e", 0.2617, 0.1296, 0.6835], ["Se", "4e", 0.0879, 0.2338, 0.6001], ["Se", "4e", 0.1627, 0.6953, 0.6839], ["Se", "4e", 0.1911, 0.0075, 0.9274], ["Se", "4e", 0.3294, 0.0063, 0.5604], ["Se", "4e", 0.3862, 0.1812, 0.3068], ["Se", "4e", 0.444, 0.6886, 0.3866]], "relaxed_in": "r²SCAN+rVV10", "starting_structure": "a measured one from the Crystallography Open Database"}, "values": {"refractive_index_at_long_wavelengths": 3.07, "electronic_permittivity": 9.42, "refractive_index_at_589_nm": 3.66, "refractive_index_at_589_nm_by_polarisation": {"at 4° from c": 3.64, "along b": 3.65, "nearly perpendicular to the bc plane": 3.71}, "birefringence_at_long_wavelengths": 0.089, "birefringence_at_589_nm": 0.073, "abbe_number": null, "onset_of_direct_absorption_at_1_per_μm_eV": 2.08, "onset_above_band_gap_eV": 0.26, "onset_of_direct_absorption_at_10_per_μm_eV": 2.5, "direct_absorption_at_589_nm_per_μm": 1.2, "efficiency_of_an_ideal_solar_cell_0.5_μm_thick_by_direct_absorption_percent": 19.1}, "ground_state": {"method": "r²SCAN+rVV10", "program": "dft", "energy_above_hull_meV_per_atom": 0, "magnetic_order": "none"}, "notes_on_the_results": {"notes": ["Every transition is moved up by 0.35 eV, which makes the least direct gap 1.87 eV, as in HSE06. The band gap in HSE06 is 1.82 eV, and without phonons nothing is absorbed between the two.", "The transition across r²SCAN+rVV10's least direct gap, at a point near k = (0.46, 0.26, 0), is forbidden or nearly so: its Kane energy 2|p|²/m is under 0.01 eV. The first transition at that point whose mean Kane energy is 1 eV or more lies 0.82 eV higher.", "Some polarisation reaches 1 per μm at 2.02 eV, and at 2.14 eV all of them do, a spread of 0.12 eV. The first polarisation lies at 9° from a and the last along b, 90° apart.", "Up to 9 eV, the mean ε₂, smoothed by 0.1 eV, has a peak of 15 at 4.0 eV.", "Light of 589 nm lies above the direct gap, so the index there is the real part of a complex one, which we haven't tested and which can change fast with the wavelength. The mean index rises by 0.6169 from 656 to 486 nm, for an Abbe number of 4.3, which doesn't count, since the crystal absorbs at or near those wavelengths.", "Sunlight (AM1.5G) offers 19.1 mA/cm² above the band gap of 1.82 eV, of which a film 500 nm thick on a mirror, with no reflection at its front, absorbs 13.7 by direct transitions. With only the radiative loss of a perfect absorber with that gap, a film's efficiency would be 19.1%.", "Spin–orbit coupling, which is left out, narrows the least direct gap by 0.40 eV, and may move the onsets by as much. The absorption at 589 nm could then be much stronger. A solar cell's efficiency could be far from this one.", "The remaining notes are on the crystal's structure and ground state.", "The ground state's band edges weren't searched for again with spin–orbit coupling, so its gap with that may be too wide."]}, "run_times": {"this_property": ["HSE06 single point with band energies (40 atoms, 9 k-points, bands at 10 k-points): 94 s on 32 vCPUs (AMD EPYC).", "r²SCAN+rVV10 single point with independent-particle optics (40 atoms, 16 k-points, 459 bands, k·p interpolation between the k-points): 2.6 min on 16 vCPUs (Intel Xeon).", "r²SCAN+rVV10 single point with independent-particle optics (40 atoms, 16 k-points, 1 k-point for the optics, 71 empty bands): 68 s on 16 vCPUs (Intel Xeon).", "Together these used 1.8 vCPU-hours."]}}